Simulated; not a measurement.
{"formula": "Rb2Na2BaSb2", "space_group": "R-3m", "property": "electric field gradients and quadrupole couplings", "method": {"name": "r²SCAN+rVV10", "program": "dft", "known_error": "In our tests on 74 crystals, 83 quadrupole couplings of various elements lay typically 10% from the measured ones, and within 25% four times in five, though small ones can be far off."}, "notes": ["The gradients are for atoms at rest. Vzz is the tensor's principal value of largest size. A coupling is the size of eQVzz/h, for the isotope's tabulated quadrupole moment Q (Stone, IAEA, INDC(NDS)-0833, 2021).", "Spin–orbit coupling is left out, which can move the gradients at and beside Sb. In our tests it moved some heavy elements' by next to nothing, and Bi's in Bi₂Se₃ by over half.", "The remaining notes are on the crystal's structure and ground state.", "Without spin–orbit coupling, a narrow gap in r²SCAN+rVV10 of a compound of Sb, Te, Hg or Tl can be too wide as well as too narrow.", "With spin–orbit coupling a gap in r²SCAN+rVV10 is usually too narrow, so it needn't be nearer the real one than the gap without."], "structure": {"cell": {"a": 5.499, "c": 29.662}, "sites": [["Rb", "6c", 0, 0, 0.1337], ["Na", "6c", 0, 0, 0.3885], ["Ba", "3a", 0, 0, 0], ["Sb", "6c", 0, 0, 0.2669]], "relaxed_in": "r²SCAN+rVV10", "starting_structure": "a calculated one from the Alexandria database"}, "values": {"sites": {"Rb": {"Vzz_1e21_V_per_m2": -1.45, "asymmetry": 0.0, "isotope": "87Rb", "quadrupole_coupling_size_MHz": 4.67, "highest_NQR_line_MHz": 2.34}, "Na": {"Vzz_1e21_V_per_m2": 0.96, "asymmetry": 0.0, "isotope": "23Na", "quadrupole_coupling_size_MHz": 2.42, "highest_NQR_line_MHz": 1.21}, "Ba": {"Vzz_1e21_V_per_m2": 4.71, "asymmetry": 0.0, "isotope": "137Ba", "quadrupole_coupling_size_MHz": 26.9, "highest_NQR_line_MHz": 13.4}, "Sb": {"Vzz_1e21_V_per_m2": 0.34, "asymmetry": 0.0, "Vzz_axis": "along c", "isotope": "121Sb", "quadrupole_coupling_size_MHz": 4.5, "highest_NQR_line_MHz": 1.35}}}, "ground_state": {"method": "r²SCAN+rVV10", "program": "dft", "energy_above_hull_meV_per_atom": 24, "magnetic_order": "none"}, "notes_on_the_results": {"notes": ["By Löwdin's projections, Sb's p orbital along the axis of Vzz holds 1.53 electrons, and the two across it 1.49 each on average. These counts move charge from anions to cations, so they compare only between sites with like neighbours, and to about 0.03 electron. In our tests an imbalance of under 0.2 electron followed the gradient poorly."]}, "run_times": {"this_property": ["r²SCAN+rVV10 single point with electric field gradients (7 atoms, 196 k-points): 11 s on 4 vCPUs (AMD EPYC).", "r²SCAN+rVV10 single point (7 atoms, 196 k-points): 31 s on 4 vCPUs (Intel Xeon).", "Together these used 2.8 vCPU-minutes."]}}